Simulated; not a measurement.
{"property": "capture of carriers at a defect's level", "host": "4H-SiC", "formula": "SiC", "space_group": "P6_3mc", "defect": "As on a site of Si next to P on a site of Si", "symbol": "As_Si–P_Si", "level": "(+1/0)", "lies_on": "the hexagonal site of Si and the quasi-cubic site of Si", "series": ["Capture at the levels of As_Si–P_Si in 4H-SiC", "Capture at the (+1/0) level of As_Si in 4H-SiC, alone and with a neighbouring defect", "Capture at the (+1/0) level of P_Si in 4H-SiC, alone and with a neighbouring defect"], "method": "Every value is calculated by DFT, and not measured, in our plane-wave PAW DFT code. Each is under its method's name: the screened hybrid HSE06; DD-r²SCAN, which is r²SCAN with a share of 1/ε∞ = 0.151 of unscreened exact exchange; the middle-range hybrid HISS; or plain r²SCAN, whose gap is too narrow. The cell has 160 sites, on r²SCAN's lattice, with a shifted 2×2×2 k-mesh and smooth cutoffs centred on 390 eV (HSE06, DD-r²SCAN, HISS and r²SCAN). Each charge's start came from a search of many sites, shapes and spins in r²SCAN and HSE06, on an earlier build. HSE06 relaxed those starts. To find two states that a downhill path joins, one charge's structure is then given the other charge and relaxed. Each method relaxed both states at those spins, and followed each along the line through the minima, with closed shells kept unpolarised. Lower electronic states were searched for at both minima's structures, and not at the other points. The points take a looser SCF tolerance than the default, which moved a test's energy by under 0.2 meV. Where the carrier leaves its orbital on the defect, the difference of the two curves is extended as a straight line. Levels have Kumagai and Oba's correction (Phys. Rev. B 89, 195205), and count from that method's own band edges. The ions beyond the cell are added, as a second vibration that a point charge displaces, to the relaxation energies, Huang–Rhys factors, light, barriers and cross-sections. Cross-sections follow Alkauskas, Yan and Van de Walle (Phys. Rev. B 90, 075202), on each method's anharmonic curves. All take HSE06's electron–phonon coupling with the bands within 26 meV of the edge, uncorrected for the cell's charge, and a point charge's Sommerfeld factor at HSE06's harmonic mean mass. That analysis is by our own code. There is no spin–orbit coupling, dispersion term, vibrational entropy or narrowing of the gap by vibrations.", "lab_check": {"result": "This kind missed most of the marks that were set before it was compared with measurements. Only its levels passed. The figures are HSE06's, mostly for Si, Ge and GaN, and no gate oxide or silicon nitride was checked.", "levels": "Passed in HSE06 and DD-r²SCAN, and missed in the other two. 55 of 57 were found, and missed by 0.13 eV on average (10% of the gap), and by up to 0.67. DD-r²SCAN's missed by 0.13, HISS's by 0.18 and r²SCAN's by 0.28. Differences within a host missed by 0.14 eV, which is 90% of their mean size, though those over 0.2 eV had the right sign in 93% of pairs. The only three in oxides (Ga₂O₃ and ZnO) were all about 0.4 eV too shallow (34 to 71% of their depth). HSE06's gaps of GaN and AlN are 8% too narrow, and the other hybrids' 5 to 16% too wide. Oxides' gaps may be further off.", "relaxation_energies": "Missed. 20 were too large by 0.17 eV on average (53% of the measured mean), as an offset and not a factor, and the other hybrids' were larger still. In GaN about 0.07 eV of that comes from how the measured ones are defined. Changes within a host were good to 28%, and those over 0.1 eV had the right sign in 96% of pairs. Ten phonon energies were 37% too low, largely as they leave out the ions beyond the cell.", "light": "Missed. All 16 energies were too low, by 0.45 eV on average (17%; DD-r²SCAN's missed by 12% and HISS's by 11%) and by up to 1.3 in ZnO, though changes over 0.2 eV within a host all had the right sign. Ten widths in GaN were within 11% on average, but their order was unreliable.", "cross_sections": "Missed badly. 30 of 44 got a value. The 16 that release under three times their relaxation energy were off by a median factor of 10, and by up to 10⁵. The other 14 were off by a median factor of about 6,000, and by up to 10¹⁰ or more, nearly all too low, as were all 7 at attractive centres.", "barriers": "Missed. The cross-sections' own had a value for only 11, which missed by 0.02 eV on average, or as much as their size. Of the 16 classical barriers on the curves, 8 were under 0.1 eV, and the rest were 0.12 to 2.3 eV. So a high barrier or a small cross-section here doesn't show that the real capture is slow."}, "known_error": "A random sample, of 69 levels of 25 defects, was repeated in HSE06 in a cell about twice as large, at one k-point. In gaps over 2 eV the levels moved by 0.3% of the gap on average, the relaxation energies by 1.5% of their mean and the barriers by 5% of theirs. In narrower gaps those were 1.3%, 7% and 27%, the last mostly in a few cases. Cross-sections typically moved under twofold, but at worst by over 10⁵ (in Ge). By the later, fuller set of those repeats, about one in nine distances between the minima, and one in seven Huang–Rhys factors, moved by 10% or more. Searching 26 crossings in all coordinates changed their barriers by about 20% of their mean, and lowered 5 by over 0.1 eV. In a small cell, VASP's HSE06 repeated 172 sums of the two relaxation energies to 0.3% of their mean in the wider gaps, and to 0.5% in the narrower. In one more it ended in another electronic state, and was 55% higher. A barrier that rests on an extended curve is rough. Searching 61 defects again, with three times the random moves, found a lower state at 7 of their 183 stable charges (4%).", "definitions": "Q is the mass-weighted distance along the straight line from the higher charge's minimum (x = 0) to the lower's (x = 1). A charge's relaxation energy is its energy at the other's structure above its own minimum. Its phonon energy is from the cell's curvature along Q about that minimum, and its Huang–Rhys factor counts the phonons in its relaxation. A barrier on the curves is the least classical energy at which the two states meet, with the carrier at its band's edge. Tunnelling or a crossing off the line can make a real activation energy far lower, and a repulsive centre's field adds to it. Marcus's is (released − λ)²/4λ, for the mean relaxation energy λ, where the two are within twofold. A capture is inverted if it releases more than the final charge's relaxation energy. Light's energies are vertical ones, between the level and that band's edge. They're given where they lie in the gap and both charges keep the carrier on the defect, and don't show that it glows. A width is at half height, for a Gaussian. It takes one vibration along the line for all those in the cell, and so is narrower than they would give wherever soft and stiff ones both take part. A cross-section is for direct capture by many phonons alone, into one final structure, and is the coefficient over √(3kT/m), with the density-of-states mass. It leaves out capture through excited or hydrogen-like states, other vibrations, Auger capture and light, so a real one can be far larger. The carrier is taken to be in its band, though many oxides trap holes by themselves. A host's atom between the sites, with an empty site beside it, has sometimes just swung aside by about 1 Å, with its bonds whole. A small v is a vacancy.", "notes_with_values_in_HSE06_unless_they_name_another_method": ["Some of these results are doubtful; see the notes after them."], "band_gap_eV": {"HSE06": 3.14, "DD-r²SCAN": 3.5, "HISS": 3.68, "r²SCAN": 2.61}, "level_above_valence_band_eV": {"HSE06": 2.75, "DD-r²SCAN": 2.88, "HISS": 3.05}, "distance_between_the_minima_u½Å": {"HSE06": 2.27, "DD-r²SCAN": 1.71, "HISS": 1.72}, "longest_move_of_an_atom_Å": {"HSE06": 0.5, "DD-r²SCAN": 0.39, "HISS": 0.39}, "part_of_each_relaxation_energy_from_ions_beyond_the_cell_eV": 0.09, "states": [{"charge": 1, "net_spin_μB": 1, "structure_in_HSE06": "One As lies on a 4-fold site of Si, with 4 C at 1.92 to 2.00 Å. One P lies on a 4-fold site of Si, with 4 C at 1.81 to 1.85 Å. Those two atoms are 3.13 Å apart.", "relaxation_energy_eV": {"HSE06": 0.76, "DD-r²SCAN": 0.68, "HISS": 0.76}, "phonon_energy_meV": {"HSE06": 42, "DD-r²SCAN": 28, "HISS": 38}, "Huang_Rhys_factor": {"HSE06": 17.0, "DD-r²SCAN": 22.0, "HISS": 19.0}}, {"charge": 0, "net_spin_μB": 0, "structure_in_HSE06": "One As lies on a 4-fold site of Si, with 4 C at 1.96 to 2.53 Å. One P lies on a 4-fold site of Si, with 4 C at 1.67 to 1.92 Å. Those two atoms are 3.26 Å apart.", "relaxation_is_a_rough_one_from_an_extended_curve_in": "HSE06 and DD-r²SCAN", "relaxation_energy_eV": {"HSE06": 0.68, "DD-r²SCAN": 0.58, "HISS": 0.65}, "phonon_energy_meV": {"HSE06": 43, "DD-r²SCAN": 45, "HISS": 48}, "Huang_Rhys_factor": {"HSE06": 14.0, "DD-r²SCAN": 12.0, "HISS": 12.0}}], "electron_capture": {"reaction": "As_Si–P_Si(+1) + e⁻ → As_Si–P_Si(0)", "centre": "attractive", "energy_released_eV": {"HSE06": 0.39, "DD-r²SCAN": 0.63, "HISS": 0.63}, "barrier_rests_on_an_extended_curve_in": "HSE06 and DD-r²SCAN", "barrier_on_the_curves_eV": {"HSE06": 0.04, "DD-r²SCAN": 0.0, "HISS": 0.0}, "Marcus's_barrier_eV": {"HSE06": 0.04, "DD-r²SCAN": 0.0, "HISS": 0.0}, "absorbed_light_that_frees_the_carrier_eV": {"HSE06": 1.15, "DD-r²SCAN": 1.31, "HISS": 1.4}, "doubts_on_the_cross_section": "A value over 1.2e-13 cm² passes what s-wave scattering allows at 300 K, so it only shows that the capture is very fast.", "direct_multiphonon_cross_section_at_300_K_cm²": {"HSE06": 1.9e-13, "DD-r²SCAN": 4.5e-13, "HISS": 5.1e-13}, "its_range_among_the_hybrids_in_decades": 0.4, "in_HSE06": {"coupling_eV_per_u½Å": 0.093, "coupling_taken_at": "As_Si–P_Si(0)", "Sommerfeld_factor_at_300_K": 9.5, "coefficient_at_300_K_cm³_per_s": 3.7e-06, "cross_section_cm²": {"150 K": 2.9e-13, "450 K": 1.4e-13}, "its_activation_energy_near_300_K_eV": -0.02}}, "hole_capture": {"reaction": "As_Si–P_Si(0) + h⁺ → As_Si–P_Si(+1)", "centre": "neutral", "energy_released_eV": {"HSE06": 2.75, "DD-r²SCAN": 2.88, "HISS": 3.05}, "barrier_rests_on_an_extended_curve_in": "DD-r²SCAN and HISS", "barrier_on_the_curves_eV": {"HISS": "over 2.5"}, "Marcus's_barrier_eV": {"HSE06": 1.44, "DD-r²SCAN": 2.0, "HISS": 1.94}, "emitted_light_eV": {"HSE06": 1.99, "DD-r²SCAN": 2.19, "HISS": 2.29}, "its_width_at_0_K_eV": {"HSE06": 0.46, "DD-r²SCAN": 0.46, "HISS": 0.48}, "doubts_on_the_cross_section": "In HSE06 the capture releases over three times its relaxation energy, where one vibration gives far too little, and other routes usually take over.", "direct_multiphonon_cross_section_at_300_K_cm²": {"HSE06": "under 1e-24", "DD-r²SCAN": "under 1e-24", "HISS": "under 1e-24"}, "in_HSE06": {"coupling_eV_per_u½Å": 0.025, "coupling_taken_at": "As_Si–P_Si(0)", "Sommerfeld_factor_at_300_K": 1.0}}, "agreement_between_methods": {"the_level_lies": {"in the gap's upper half": "HSE06, DD-r²SCAN and HISS"}, "the_lower_barrier_on_the_curves_is": {"the electron's": "HSE06, DD-r²SCAN and HISS"}, "the_electron's_capture_is": {"not inverted": "HSE06 and HISS", "inverted": "DD-r²SCAN"}, "the_hole's_capture_is": {"inverted": "HSE06, DD-r²SCAN and HISS"}, "range_of_λ_among_the_hybrids_as_percent_of_its_mean": 13}, "atoms_in_HSE06": {"orbital_that_takes_the_carrier": "By Löwdin's projections at x = 0.4 and one k-point, which can make like atoms differ, it has 21% on As1 (mostly s), 15% on C3 (mostly p), 6% on P1 (mostly p) and 6% on C4 (mostly s), and 11% on the half of the atoms that is furthest from the defect.", "bonds_and_near_distances_that_change_most_Å_from_+1_to_0": ["C3–As1 2.000 → 2.531", "C3–P1 1.814 → 1.668", "Si2–C3 1.919 → 1.826", "C3–Si1 1.918 → 1.829", "C4–P1 1.854 → 1.923", "C7–Si3 1.899 → 1.836"], "columns": "atom | place at x = 0, in Å from the defect's middle | move to x = 1, in Å | moments at x = 0 and 1, in μB | Bader charges likewise", "nearest_atoms": ["As1 | 0.80 -0.46 1.27 | 0.01 0.02 0.07 | 0.06 0.00 | 1.37 0.95", "P1 | -0.80 0.46 -1.27 | -0.08 0.05 -0.01 | 0.08 0.00 | 2.46 2.54", "C1 | -2.25 -0.43 -1.88 | -0.03 -0.02 -0.06 | 0.01 0.00 | -2.64 -2.67", "C2 | -0.75 2.16 -1.88 | 0.00 0.03 -0.05 | 0.01 0.00 | -2.64 -2.67", "C3 | -0.82 0.47 0.55 | -0.40 0.22 -0.21 | 0.04 0.00 | -2.20 -2.55", "C4 | 0.73 -0.42 -1.85 | -0.01 0.01 0.00 | 0.03 0.00 | -2.55 -2.50", "C5 | 0.79 -2.27 0.63 | 0.03 -0.01 0.01 | 0.01 0.00 | -2.37 -2.44", "C6 | 2.36 0.45 0.63 | 0.06 -0.01 0.01 | 0.01 0.00 | -2.37 -2.44", "C7 | 0.79 -0.46 3.20 | 0.07 -0.04 0.09 | 0.02 0.00 | -2.37 -2.48", "Si1 | -0.76 2.25 1.25 | -0.05 -0.01 -0.04 | 0.01 0.00 | 2.87 2.88", "Si2 | -2.33 -0.47 1.25 | -0.03 0.04 -0.04 | 0.01 0.00 | 2.87 2.88"]}, "curves_in_HSE06": {"columns": "x | Q in u½Å | the cell's energy in eV above its own minimum, of As_Si–P_Si(+1) | of As_Si–P_Si(0). Brackets mark a point that the curve leaves out, as one charge's electrons are changing their state there or before it, and a dash one that wasn't obtained.", "points": ["-0.82 | -1.86 | 2.645 | (3.048)", "-0.66 | -1.51 | 1.456 | (1.860)", "-0.54 | -1.23 | 0.822 | (1.226)", "0.00 | 0.00 | 0.000 | (0.385)", "0.20 | 0.45 | 0.025 | (0.376)", "0.40 | 0.91 | 0.078 | 0.276", "0.60 | 1.36 | 0.185 | 0.149", "0.80 | 1.82 | 0.379 | 0.042", "1.00 | 2.27 | 0.670 | 0.000", "1.37 | 3.12 | 1.470 | 0.173", "1.69 | 3.84 | 2.384 | 0.607", "2.04 | 4.63 | 3.636 | 1.402", "2.40 | 5.47 | (5.229) | 2.609"]}, "host_crystal": {"primitive_cell_Å": ["3.0779 0.0000 0.0000", "-1.5390 2.6655 0.0000", "0.0000 0.0000 10.0772"], "supercell_matrix": [[0, 4, 0], [2, -1, -1], [-5, -2, 0]], "nearest_image_Å": 12.3, "means_over_directions_in_r²SCAN": {"optical_permittivity": 6.64, "static_permittivity": 10.0, "mean_longitudinal_optical_phonon_meV": 121}, "masses_of_one_band_and_valley_in_HSE06": {"electron": {"density_of_states": 0.35, "harmonic_mean": 0.34}, "hole": {"density_of_states": 1.6, "harmonic_mean": 0.68}}}, "notes_on_the_results": {"notes_with_values_in_HSE06_unless_they_name_another_method": ["As_Si–P_Si(+1) is never the lowest charge (a negative U), by at least 0.07 eV: +2 and 0 are equal at 2.82 eV from the valence band's edge, though their lowest states and its own aren't all on one kind of site.", "In the search for starts this pair at +1 lay above its separated parts at every Fermi level, so there it isn't bound, and would last only while they can't move.", "In r²SCAN a carrier spread over the cell on relaxing, so there are no values."]}, "run_times": ["HSE06 relaxation and search for lower electronic states in our DFT code, 3 runs (160 atoms): 23 to 47 s each on one H100.", "HSE06 in our DFT code: both charges' relaxations, the points of both curves, and the searches for lower electronic states (160 atoms): 191 s on one H100.", "HSE06 relaxation of the perfect supercell, and band edges in the primitive cell, in our DFT code (160 atoms): 12 s on one H200.", "HSE06 electron–phonon couplings with the band edges in our DFT code (160 atoms): 44 s on one H100.", "DD-r²SCAN in our DFT code: both charges' relaxations, the points of both curves, and the searches for lower electronic states (160 atoms): 222 s on one H100.", "DD-r²SCAN relaxation of the perfect supercell, and band edges in the primitive cell, in our DFT code (160 atoms): 15 s on one H100.", "HISS in our DFT code: both charges' relaxations, the points of both curves, and the searches for lower electronic states (160 atoms): 244 s on one H100.", "HISS relaxation of the perfect supercell, and band edges in the primitive cell, in our DFT code (160 atoms): 33 s on one H200.", "r²SCAN in our DFT code: both charges' relaxations, the points of both curves, and the searches for lower electronic states (160 atoms): 1,822 s on 32 vCPUs (Intel Xeon 6975P-C).", "r²SCAN relaxation of the perfect supercell, and band edges in the primitive cell, in our DFT code (160 atoms): 17 s on 32 vCPUs (AMD EPYC)."]}